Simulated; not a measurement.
{"formula": "RbFeSe2", "space_group": "C2/c", "property": "phonon spectrum", "method": {"name": "harmonic phonons by finite displacements in r²SCAN+rVV10", "program": "The DFT code for the forces and phonopy 4.13 for the interpolation, with our own scripts for the force constants and sums", "known_error": "In our tests of r²SCAN on magnetic insulators, mostly with a U, the highest optical frequency at Γ, without any longitudinal shift, was typically 1% from the measured one and at worst 35% (17 crystals), and the entropy, which lacks the spins' part, up to 22% too low (4)."}, "notes": ["The force constants are from frozen waves at 6 distinct wavevectors, on a superlattice that is at least 11 Å across.", "The LO–TO splitting is from Born charges and ε∞ found by perturbation theory with PBEsol+U, on the crystal as relaxed in PBEsol+U, with a U of 3.5 eV on Fe, so the longitudinal modes and the highest frequency are less sure than the rest.", "The sums over the modes are given whether or not the crystal survives to each temperature, and leave out anharmonicity, thermal expansion and the spins' part.", "An instability between the calculated wavevectors could be missed, as could a weak one to a uniform strain.", "The Debye temperature is that of a Debye spectrum with the same mean frequency, and can lie far from the usual one, which rests on the sound waves.", "The dispersion's lines are in the reciprocal axes of the conventional cell, and run from Γ up to the wave that doubles the primitive cell. A point with * is interpolated, which is least sure for the lowest branches, and can make a real mode imaginary. At ζ = 0 the longitudinal modes have their shift for that direction.", "Wavevectors q are in the reciprocal axes of the conventional cell. After ≡ comes the shortest equivalent one.", "The remaining notes are on the crystal's structure and ground state.", "Without a U, the gap in r²SCAN+rVV10 of a compound with moments on an open d shell can be several times too narrow.", "r²SCAN+rVV10 can choose the wrong magnetic order, or give one to a crystal that really has none."], "values": {"has_imaginary_modes": false, "highest_frequency_cm-1": 308, "optical_frequencies_at_gamma_cm-1": [43, 66, 72, 72, 74, 76, 79, 95, 97, 98, 102, 108, 154, 172, 217, 227, 229, 245, 290, 293, 304], "frequencies_at_zone_boundary_cm-1": {"q = (1, 0, 0) ≡ (0, 1, 0)": [14, 36, 45, 56, 64, 68, 69, 72, 79, 82, 93, 97, 103, 103, 105, 151, 173, 214, 227, 230, 244, 295, 299, 300], "q = (1/2, 1/2, 0)": [30, 42, 44, 53, 59, 63, 69, 71, 79, 80, 94, 98, 100, 103, 105, 154, 173, 214, 226, 230, 246, 289, 298, 308], "q = (0, 0, 1/2)": [37, 37, 52, 52, 61, 61, 72, 72, 79, 79, 91, 91, 108, 108, 118, 118, 197, 197, 238, 238, 280, 280, 292, 292], "q = (1/2, 1/2, 1/2)": [43, 43, 54, 58, 62, 64, 69, 74, 76, 82, 84, 94, 108, 108, 118, 118, 194, 197, 238, 238, 278, 283, 288, 292], "q = (1, 0, 1/2) ≡ (0, 1, 1/2)": [48, 48, 59, 59, 64, 64, 70, 70, 78, 78, 90, 90, 109, 109, 118, 118, 195, 195, 239, 239, 276, 276, 293, 293]}, "dispersion_cm-1": {"(ζ, 0, 0)": {"ζ = 0": [0, 0, 0, 43, 66, 72, 72, 74, 79, 92, 95, 97, 98, 102, 108, 154, 172, 217, 227, 229, 245, 293, 298, 304], "ζ = 1/4*": [17, 25, 31, 45, 63, 65, 73, 74, 78, 88, 95, 96, 101, 101, 107, 154, 172, 216, 226, 229, 245, 291, 298, 306], "ζ = 1/2*": [33, 44, 45, 47, 62, 64, 64, 75, 79, 81, 93, 97, 100, 104, 105, 153, 173, 214, 226, 230, 246, 289, 298, 308], "ζ = 3/4*": [29, 43, 44, 48, 63, 68, 71, 74, 75, 79, 95, 96, 102, 104, 105, 152, 173, 214, 226, 230, 245, 293, 296, 305], "ζ = 1": [14, 36, 45, 56, 64, 68, 69, 72, 79, 82, 93, 97, 103, 103, 105, 151, 173, 214, 227, 230, 244, 295, 299, 300]}, "(0, ζ, 0)": {"ζ = 0": [0, 0, 0, 43, 66, 72, 74, 76, 79, 85, 95, 98, 98, 102, 108, 154, 173, 217, 227, 229, 245, 290, 298, 304], "ζ = 1/4*": [4, 11, 19, 44, 66, 71, 71, 78, 81, 84, 95, 98, 98, 103, 107, 153, 173, 216, 227, 229, 245, 291, 298, 303], "ζ = 1/2*": [9, 22, 37, 46, 66, 67, 68, 79, 81, 83, 94, 98, 99, 104, 105, 152, 173, 215, 227, 230, 244, 292, 298, 302], "ζ = 3/4*": [12, 31, 47, 51, 65, 67, 67, 76, 81, 82, 93, 97, 101, 104, 105, 151, 173, 214, 227, 230, 244, 294, 299, 300], "ζ = 1": [14, 36, 45, 56, 64, 68, 69, 72, 79, 82, 93, 97, 103, 103, 105, 151, 173, 214, 227, 230, 244, 295, 299, 300]}, "(0, 0, ζ)": {"ζ = 0": [0, 0, 0, 43, 66, 72, 72, 74, 77, 84, 95, 97, 99, 102, 108, 154, 172, 217, 227, 229, 265, 293, 294, 304], "ζ = 1/8*": [9, 16, 30, 46, 64, 68, 75, 75, 76, 79, 90, 91, 104, 108, 108, 148, 176, 215, 228, 230, 266, 293, 293, 303], "ζ = 1/4*": [21, 30, 51, 57, 59, 65, 72, 75, 76, 77, 83, 88, 103, 113, 113, 137, 183, 211, 232, 234, 269, 290, 292, 299], "ζ = 3/8*": [32, 37, 53, 54, 59, 68, 70, 74, 76, 80, 84, 92, 98, 116, 117, 124, 190, 205, 236, 237, 274, 286, 291, 295], "ζ = 1/2": [37, 37, 52, 52, 61, 61, 72, 72, 79, 79, 91, 91, 108, 108, 118, 118, 197, 197, 238, 238, 280, 280, 292, 292]}}, "density_of_states": {"bin_width_cm-1": 20, "percent_of_modes": [1, 5, 11, 22, 13, 12, 2, 2, 2, 3, 4, 8, 2, 2, 11, 2]}, "mean_frequency_cm-1": 135, "mean_frequency_by_element_cm-1": {"Rb": 69, "Fe": 211, "Se": 130}, "debye_temperature_of_the_mean_frequency_K": 259, "widest_gap_cm-1": 18, "branch_groups": [{"branches": 16, "range_cm-1": [0, 154], "kinetic_energy_percent": {"Se": 51, "Rb": 37, "Fe": 11}}, {"branches": 2, "range_cm-1": [172, 217], "kinetic_energy_percent": {"Se": 97}}, {"branches": 6, "range_cm-1": [226, 308], "kinetic_energy_percent": {"Fe": 69, "Se": 31}}], "zero_point_energy_meV_per_atom": 25.1, "vibrational_free_energy_meV_per_atom": {"50 K": 24, "100 K": 17, "200 K": -10, "298 K": -48, "600 K": -208, "1000 K": -479}, "vibrational_entropy_J_per_K_mol_atoms": {"50 K": 7.8, "100 K": 18.1, "200 K": 32.4, "298 K": 41.7, "600 K": 58.6, "1000 K": 71.3}, "isochoric_heat_capacity_J_per_K_mol_atoms": {"50 K": 11.5, "100 K": 18.1, "200 K": 22.5, "298 K": 23.8, "600 K": 24.6, "1000 K": 24.8}, "isochoric_specific_heat_at_298_K_J_per_g_K": 0.318, "mean_on_site_force_constant_N_per_m": {"Rb": 26, "Fe": 173, "Se": 107}, "rms_displacement_along_one_axis_at_298_K_Å": {"Rb": 0.158, "Fe": 0.124, "Se": 0.14}, "rms_displacement_along_one_axis_at_0_K_Å": {"Rb": 0.056, "Fe": 0.047, "Se": 0.05}, "rms_displacement_by_axis_at_298_K_Å": {"Rb": {"a": 0.159, "b": 0.159, "c": 0.155}, "Fe": {"a": 0.125, "b": 0.133, "c": 0.104}, "Se": {"a": 0.142, "b": 0.144, "c": 0.122}}}, "structure": {"cell": {"a": 7.384, "b": 11.986, "c": 5.688, "beta": 112.84}, "sites": [["Rb", "4e", 0, 0.141, 0.25], ["Fe", "4e", 0, 0.5025, 0.25], ["Se", "8f", 0.1962, 0.3893, 0.1027]], "relaxed_in": "r²SCAN+rVV10", "starting_structure": "a calculated one from the Materials Project"}, "ground_state": {"method": "r²SCAN+rVV10", "program": "dft", "energy_above_hull_meV_per_atom": 0, "magnetic_order": "antiferromagnetic"}, "notes_on_the_results": {"notes": ["The optical frequencies at Γ are without the shift of the longitudinal modes, which takes none above the highest.", "The zone's boundary is listed only where a wave doubles the cell. The softest mode there has 58% of its kinetic energy on Se, 22% on Rb and 20% on Fe.", "The forces are those of its calculated antiferromagnetic order at 0 K."]}, "run_times": {"this_property": ["r²SCAN+rVV10 single point, 58 runs (spin-polarised): from 10 s (8 atoms, 128 k-points) to 45 s (16 atoms, 64 k-points) on 16 vCPUs (AMD EPYC), summing to 29 min.", "PBEsol+U single point, 2 runs (8 atoms, spin-polarised): 13 s (45 k-points) and 26 s (200 k-points) on 4 vCPUs (AMD EPYC).", "PBEsol+U relaxation (8 atoms, 45 k-points, spin-polarised, 5 steps): 25 s on 4 vCPUs (AMD EPYC).", "PBEsol+U single point with band energies, 2 runs (8 atoms, 200 k-points, spin-polarised): 17 s (bands at 39 k-points) and 22 s (bands at 98 k-points) on 16 vCPUs (AMD EPYC).", "PBEsol+U single point with band energies (8 atoms, 200 k-points, bands at 26 k-points, spin-polarised): 37 s on 4 vCPUs (AMD EPYC).", "PBEsol+U DFPT permittivity and Born charges with their ground state (8 atoms, 120 k-points, further k-points of its own for the field's response, spin-polarised): 50 s on 16 vCPUs (AMD EPYC).", "phonopy, phonon spectrum and thermal properties from given force constants (8 atoms): 2 s on 4 vCPUs (AMD EPYC).", "phonopy, phonon density of states from given force constants (8 atoms): 2 s on 4 vCPUs (AMD EPYC).", "phonopy, phonon dispersion from given force constants (8 atoms): 2 s on 4 vCPUs (AMD EPYC).", "Together these used 8.4 vCPU-hours."]}}